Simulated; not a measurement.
{"formula": "Sr4Al6PoO12", "space_group": "I-43m", "property": "refractive index and optical absorption", "method": {"name": "r²SCAN by independent particles, moved to HSE06's gap, without excitons, local fields, phonons or spin–orbit coupling", "program": "dft", "known_error": "In our tests on 54 crystals with direct gaps over 1.2 eV, it missed the refractive index measured below the gap by 3% on average, while Abbe numbers were about a quarter too high, and absorption near the edge was often only half the measured."}, "notes": ["The onsets share the error of HSE06's gap. We have no test against measurement on compounds of Po or At, and in our tests on 56 of Tl, Pb or Bi, HSE06 without spin–orbit coupling missed the measured gap by 0.5 eV on average, and was usually too wide.", "The remaining notes are on the crystal's structure and ground state.", "Nearly all the compounds of Po from which the hull is built are copies of like elements' compounds, so a missing competing phase is likelier than usual.", "Without spin–orbit coupling, the gap in r²SCAN of a compound of Pb, Bi or Po can be far wider than the real one, as it is in PbTe and Bi₂Te₃.", "With spin–orbit coupling a gap in r²SCAN is usually too narrow, so it needn't be nearer the real one than the gap without."], "caution": "Some of these results are doubtful; see the notes after them.", "structure": {"cell": {"a": 9.418}, "sites": [["Sr", "8c", 0.2143, 0.2143, 0.2143], ["Al", "12d", 0.25, 0.5, 0], ["Po", "2a", 0, 0, 0], ["O", "24g", 0.1575, 0.1575, 0.4708]], "relaxed_in": "r²SCAN", "starting_structure": "a guess, made by putting other elements into another crystal's structure, with its cell estimated from like compounds, by learned potentials and a fit to DFT's volumes"}, "values": {"refractive_index_at_long_wavelengths": 1.77, "electronic_permittivity": 3.14, "refractive_index_at_589_nm": 1.83, "abbe_number": 15, "onset_of_direct_absorption_at_1_per_μm_eV": 3.27, "onset_above_band_gap_eV": 0.03, "onset_of_direct_absorption_at_10_per_μm_eV": 4.05, "direct_absorption_at_589_nm_per_μm": 0, "efficiency_of_an_ideal_solar_cell_0.5_μm_thick_by_direct_absorption_percent": 2.4}, "ground_state": {"method": "r²SCAN", "program": "dft", "energy_above_hull_meV_per_atom": 0, "magnetic_order": "none"}, "notes_on_the_results": {"notes": ["Every transition is moved up by 0.41 eV, which makes the least direct gap 3.26 eV, as in HSE06. That is also its band gap, to within 0.02 eV.", "The transition across r²SCAN's least direct gap, at Γ, is allowed: its Kane energy 2|p|²/m is 3.57 eV, as a mean over polarisations. That is summed over the 3 transitions within about 0.03 eV of the lowest.", "Up to 10 eV, the mean ε₂, smoothed by 0.1 eV, has peaks of 2.1 at 4.5 eV, 7.3 at 5.3 eV and 1.1 at 6.7 eV.", "Spin–orbit coupling, which is left out, narrows the least direct gap by 0.57 eV, and may move the onsets by as much. The Abbe number would be lower, with the edge so near to blue light. A solar cell's efficiency could be far from this one."]}, "run_times": {"this_property": ["HSE06 single point with band energies (23 atoms, 3×3×3 k-mesh, bands at 3 k-points): 56 s on 16 vCPUs (Intel Xeon).", "r²SCAN single point with independent-particle optics, 2 runs (23 atoms, 4×4×4 k-mesh): 45 s (1 k-point for the optics, 60 empty bands) and 7.1 min (103 empty bands, k·p interpolation between the k-points) on 4 vCPUs (Intel Xeon).", "Together these used 46 vCPU-minutes."]}}